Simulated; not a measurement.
{"formula": "Ba3Cu2Sn7", "space_group": "Cmmm", "property": "electric field gradients and quadrupole couplings", "method": {"name": "r²SCAN", "program": "dft", "known_error": "In our tests on 74 crystals, 83 quadrupole couplings of various elements lay typically 10% from the measured ones, and within 25% four times in five, though small ones can be far off."}, "notes": ["The gradients are for atoms at rest. Vzz is the tensor's principal value of largest size. A coupling is the size of eQVzz/h, for the isotope's tabulated quadrupole moment Q (Stone, IAEA, INDC(NDS)-0833, 2021). A site's number counts its element's sites in the structure's order.", "Spin–orbit coupling is left out, which can move the gradients at and beside Sn. In our tests it moved some heavy elements' by next to nothing, and Bi's in Bi₂Se₃ by over half."], "caution": "Some of these results are doubtful; see the notes after them.", "values": {"sites": {"Ba1": {"Vzz_1e21_V_per_m2": -2.56, "asymmetry": 0.89, "isotope": "137Ba", "quadrupole_coupling_size_MHz": 14.6, "highest_NQR_line_MHz": 8.22}, "Ba2": {"Vzz_1e21_V_per_m2": -2.01, "asymmetry": 0.25, "isotope": "137Ba", "quadrupole_coupling_size_MHz": 11.4, "highest_NQR_line_MHz": 5.78}, "Cu": {"Vzz_1e21_V_per_m2": 0.79, "asymmetry": 0.84, "Vzz_axis": "along c", "isotope": "63Cu", "quadrupole_coupling_size_MHz": 4.19, "highest_NQR_line_MHz": 2.33}, "Sn1": {"Vzz_1e21_V_per_m2": 15.1, "asymmetry": 0.04}, "Sn2": {"Vzz_1e21_V_per_m2": -12.7, "asymmetry": 0.98}, "Sn3": {"Vzz_1e21_V_per_m2": 17.9, "asymmetry": 0.4}, "Sn4": {"Vzz_1e21_V_per_m2": 13.6, "asymmetry": 0.99}}}, "structure": {"cell": {"a": 4.77, "b": 29.089, "c": 4.927}, "sites": [["Ba", "2a", 0, 0, 0], ["Ba", "4j", 0, 0.3174, 0.5], ["Cu", "4i", 0, 0.1296, 0], ["Sn", "2c", 0.5, 0, 0.5], ["Sn", "4i", 0, 0.2208, 0], ["Sn", "4i", 0, 0.4118, 0], ["Sn", "4j", 0, 0.0867, 0.5]], "relaxed_in": "r²SCAN", "starting_structure": "a calculated one from the Alexandria database"}, "ground_state": {"method": "r²SCAN", "program": "dft", "energy_above_hull_meV_per_atom": 89, "magnetic_order": "none"}, "notes_on_the_results": {"notes": ["At Cu, a coarser mesh of k-points changes the gradient by 13%.", "By Löwdin's projections, Cu's d orbitals hold 9.73 electrons, and dxy + dx²−y² − (dxz + dyz)/2 − dz² is +0.01, with z along the axis of Vzz. These counts move charge from anions to cations, so they compare only between sites with like neighbours, and to about 0.03 electron. A positive imbalance makes Vzz more positive, but uneven p orbitals, which aren't counted, often outweigh it.", "At Ba1, Ba2, Sn1, Sn2, Sn3 and Sn4, a coarser mesh of k-points may change the gradient by up to a quarter, or by 0.04 × 10²¹ V/m² where it is small.", "Where the asymmetry is near 1, Vzz's sign and axis say little."]}, "run_times": {"this_property": ["r²SCAN single point with electric field gradients, 2 runs (12 atoms): 20 s (384 k-points) and 21 s (630 k-points) on 16 vCPUs (Intel Xeon).", "r²SCAN single point (12 atoms, 384 k-points): 25 s on 16 vCPUs (Intel Xeon).", "Together these used 18 vCPU-minutes."]}}